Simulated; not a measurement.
{"formula": "InGa7N8", "space_group": "Cm", "property": "point defect", "of": {"defect": "In on Ga's site", "site": ["Ga", "2a", 0.0865, 0, 0.6668]}, "method": {"name": "HSE06 supercell at one k-point, with the atoms held where r²SCAN left them after a search in PBEsol, and corrected for its size", "program": "VASP 6.6.1, with our DFT code for the band gap and the permittivities, and pydefect 0.10.1 for the correction", "known_error": "This sort of defect wasn't checked systematically, but donors' levels deeper than 0.1 eV were 0.3 eV from measured ones on average, and anion vacancies' 0.5 eV."}, "notes": ["VASP then ran HSE06 on one of the defect's structures and on the perfect cell, with the atoms held. Those are the states that were stable in r²SCAN or might become so, and the hybrid hasn't tested any other charge. The valence-band top is the perfect cell's highest level, moved by r²SCAN's step from its k-point to the true top, and the gap of 2.7 eV is HSE06's by our DFT code.", "An electron that might trap itself beside it wasn't sought. Only the nearest neighbours are listed, so longer bonds may be left out.", "The remaining notes are on the crystal's structure and ground state.", "The gap in r²SCAN is typically 20 to 30% too narrow, by our tests."], "caution": "Some of these results are doubtful; see the notes after them.", "values": {"host_band_gap_eV": 2.69, "stable_charges": [0], "transition_levels": []}, "structure": {"cell": {"a": 10.509, "b": 6.455, "c": 7.669, "beta": 133.15}, "sites": [["In", "2a", 0, 0, 0], ["Ga", "2a", 0.0865, 0, 0.6668], ["Ga", "2a", 0.501, 0, 0.0054], ["Ga", "2a", 0.578, 0, 0.6665], ["Ga", "4b", 0.2498, 0.2524, 0.5026], ["Ga", "4b", 0.3363, 0.2496, 0.1729], ["N", "2a", 0.2018, 0, 0.0009], ["N", "2a", 0.2747, 0, 0.6686], ["N", "2a", 0.69, 0, 0.0039], ["N", "2a", 0.7544, 0, 0.6489], ["N", "4b", 0.0246, 0.2636, 0.1807], ["N", "4b", 0.4376, 0.2522, 0.5038]], "relaxed_in": "r²SCAN", "starting_structure": "an ordered model of a disordered alloy, made by putting other elements into a structure from the Materials Project or the Crystallography Open Database and relaxing it with the learned potential PET-OMat"}, "ground_state": {"method": "r²SCAN", "program": "our DFT code", "energy_above_hull_meV_per_atom": 30, "magnetic_order": "none"}, "notes_on_the_results": {"notes": ["Charges from +2 to −2 were calculated, in a supercell of 64 atoms whose images lie 10.0 Å apart. There, at one mean-value k-point, away from Γ, VASP relaxed 15 defect structures with PBEsol, and then, with r²SCAN, the best at each charge that the defect held. A relaxation stops, often at its first step in the second functional, once it is predicted to gain under 4 meV more in the first or 8 meV in the second, and that gain is counted. One that runs out of steps may have up to 50 meV left. The size correction (after Kumagai and Oba) uses a static permittivity of 10.0 to 11.0 by axis. Of three sites it is on the one that is lowest at a charge of 0, by 0.06 and 0.23 eV in PBEsol. Its other charges were started only there, and on another site its levels may differ. Of the five sites that Ga has, only three were calculated.", "The defect is neutral at every Fermi level, with no level found in the gap. No positive state was found to be stable in the gap. No negative state was found to be stable in the gap.", "Counting from the valence-band top, the study from r²SCAN's energies, in the same gap, has no level in the gap.", "At a charge of 0, it has 4 N at 2.12 Å, where Ga had 4 N at 1.95 to 1.97 Å.", "HSE06 often makes so wide a gap too narrow, by a few tenths of an eV or, in the widest, by over 2 eV, so levels may lie further from one edge or both than is given, and one just inside the true gap may be missed."]}, "run_times": {"this_property": ["Our DFT code, r²SCAN single point (16 atoms, 45 k-points): 10 s on 4 vCPUs (AMD EPYC).", "Our DFT code, HSE06 single point (16 atoms, 45 k-points): 62 s on 16 vCPUs (AMD EPYC).", "Our DFT code, r²SCAN single point with band energies (16 atoms, 100 k-points, bands at 4 k-points): 15 s on 4 vCPUs (AMD EPYC).", "Our DFT code, r²SCAN DFPT Γ-point phonons, permittivity and Born charges with their ground state (16 atoms, 96 k-points, 336-point k-mesh for the density and further k-points of its own for the field's response): 2.1 min on 16 vCPUs (AMD EPYC).", "pydefect, finite-size charge corrections, 14 runs: 2 to 3 s each on 4 vCPUs, summing to 30 s.", "Its runs, timed or not, include those on the perfect crystal, and the semilocal search for the defect's structures."]}}